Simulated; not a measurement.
{"material": "HfS₃ on HfS₂", "family": "stacked monolayers of unlike semiconductors", "design": {"first": "HfS2", "second": "HfS3"}, "what": "The band offsets of one monolayer on another. The barrier for an electron is the second sheet's conduction edge less the first's, and for a hole the first's valence edge less the second's. Where a sheet's two faces are of different elements, the one named last faces the other sheet. A polar sheet's free structure may be given either way up. No sheet's stability was tested. Structures are Cartesian, in Å.", "method": "Each free sheet is relaxed in r²SCAN+rVV10 within its structure type, after a rough relaxation in PBEsol. Its band edges against the vacuum are HSE06's, with r²SCAN's shift by spin–orbit coupling. A slightly strained common cell, relaxed in r²SCAN+rVV10, adds the dipole that joining makes. It stands for a twisted or incommensurate stack, on which the spacing and binding depend. The sheets' mixing of states and screening of each other are left out, as are excitons, and an alloy is one ordered cell. All is in VASP, without spin polarisation.", "check_against_measurements": {"summary": "No barrier for electrons was scored against a measurement in this family. Five between dichalcogenides of Mo, W or Pt were missed by 0.07 eV on average (Baranowski 2017, Li 2021, Catanzaro 2023, Zhao 2024, Zhang 2025). The one that was found for another sheet, from MoS₂ into BN, is converted from two measurements for holes that disagree (Xing 2020, Huberich 2026), and the calculation is 1.3 eV under their mean. The barrier for holes failed its check, mostly through doubtful measurements that it missed by up to 2.8 eV, as from WSe₂ into SnS₂ (Zribi 2019). It was 0.4 to 0.5 eV too small into BN from three dichalcogenides (Ulstrup 2019, Sushko 2020, Magorrian 2022), and 0.4 too large from MoSe₂ into PbI₂ (Xiao 2020). From WS₂ into GaS it is 0.97 eV, against 0.58 for stoichiometric GaS and 0.92 for a sulphur-poor film (Lu 2021). The least change below is a guess from those misses. No binding energy was checked.", "properties": {"barrier for electrons": {"bar": "unchecked", "least_change_taken_as_resolved": "0.6 eV"}}, "failed": {"barrier for holes": "an error in a change of 1.12 eV, against a bar of 0.35 and 1.07 for predicting no change, mostly through three doubtful measurements among nine"}}, "caution": "Some of these results are doubtful; see the notes after them.", "first": {"name": "HfS2", "formula": "HfS2", "structure_type": "octahedra, like CdI₂", "edges_against_the_facing_vacuum_eV": {"r2SCAN": {"valence": -6.692, "conduction": -5.065}, "HSE06": {"valence": -6.999, "conduction": -4.911}, "HSE06_with_spin_orbit_shift": {"valence": -6.925, "conduction": -4.918}}, "edges_in_this_cell's_zone": ["Γ", "M"], "gap_eV": 2.007, "least_direct_gap_eV": 2.883, "vacuum_rise_from_far_to_facing_side_eV": 0.0, "before_relaxing": {"symbols": ["S", "Hf", "S"], "cell": [[3.6465, 0.0, 0.0], [-1.82325, 3.157962, 0.0], [0.0, 0.0, 16.877623]], "positions": [[-0.0, 2.105308, 7.0], [0.0, 0.0, 8.438812], [1.82325, 1.052654, 9.877623]]}, "relaxed": {"symbols": ["S", "Hf", "S"], "cell": [[3.628752, 0.0, 0.0], [-1.814376, 3.142591, 0.0], [0.0, 0.0, 16.875097]], "positions": [[-0.0, 2.095061, 7.0], [-0.0, 0.0, 8.437548], [1.814376, 1.04753, 9.875097]]}}, "second": {"name": "HfS3", "formula": "HfS3", "structure_type": "chains of trigonal prisms, like ZrSe₃", "edges_against_the_facing_vacuum_eV": {"r2SCAN": {"valence": -6.212, "conduction": -4.74}, "HSE06": {"valence": -6.55, "conduction": -4.603}, "HSE06_with_spin_orbit_shift": {"valence": -6.542, "conduction": -4.604}}, "edges_in_this_cell's_zone": ["0.25 Å⁻¹ from Γ", "Γ"], "gap_eV": 1.937, "least_direct_gap_eV": 1.941, "vacuum_rise_from_far_to_facing_side_eV": 0.0, "before_relaxing": {"symbols": ["Hf", "Hf", "S", "S", "S", "S", "S", "S"], "cell": [[3.627681, 0.0, 0.0], [0.0, 5.182528, 0.0], [0.0, 0.0, 19.890601]], "positions": [[2.720761, 0.718521, 11.319666], [0.90692, 3.279243, 8.570935], [0.90692, 4.841576, 12.849191], [0.90692, 0.702165, 9.474437], [2.720761, 3.295599, 10.416165], [0.90692, 1.742153, 12.890601], [2.720761, 2.255611, 7.0], [2.720761, 4.338716, 7.041411]]}, "relaxed": {"symbols": ["Hf", "Hf", "S", "S", "S", "S", "S", "S"], "cell": [[3.589597, 0.0, 0.0], [0.0, 5.108571, 0.0], [0.0, 0.0, 19.871308]], "positions": [[2.692198, 0.693097, 11.312253], [0.897399, 3.247617, 8.559054], [0.897399, 4.76112, 12.862485], [0.897399, 0.693672, 9.459936], [2.692198, 3.247043, 10.411372], [0.897399, 1.72512, 12.871308], [2.692198, 2.215595, 7.0], [2.692198, 4.288166, 7.008822]]}}, "alignment": "type II, with electrons in HfS₂ and holes in HfS₃, 1.71 eV apart", "barriers_from_first_into_second_eV": {"electron": 0.231, "hole": -0.301}, "stack": {"principal_strains": [[-0.0031, -0.0144], [0.0151, 0.0031]], "spacing_A": 3.382, "rigid_binding_meV_per_A2": 15.25, "rise_of_second_sheet_by_the_dipole_eV": -0.082, "before_relaxing": {"symbols": ["S", "Hf", "S", "S", "Hf", "S", "S", "Hf", "S", "S", "Hf", "S", "S", "Hf", "S", "S", "Hf", "S", "S", "Hf", "S", "S", "Hf", "S", "S", "Hf", "S", "S", "Hf", "S", "Hf", "Hf", "S", "S", "S", "S", "S", "S", "Hf", "Hf", "S", "S", "S", "S", "S", "S", "Hf", "Hf", "S", "S", "S", "S", "S", "S", "Hf", "Hf", "S", "S", "S", "S", "S", "S", "Hf", "Hf", "S", "S", "S", "S", "S", "S", "Hf", "Hf", "S", "S", "S", "S", "S", "S"], "cell": [[6.264432, 0.0, 0.0], [-0.052212, 17.884963, 0.0], [0.0, 0.0, 26.148405]], "positions": [[4.134519, 14.30797, 7.0], [3.085225, 16.096467, 8.437548], [2.046374, 14.307971, 9.875097], [1.007524, 12.519474, 7.0], [-0.04177, 14.30797, 8.437548], [5.183812, 12.519474, 9.875097], [4.144961, 10.730978, 7.0], [3.095668, 12.519474, 8.437548], [2.056817, 10.730978, 9.875097], [1.017966, 8.942481, 7.0], [-0.031327, 10.730978, 8.437548], [5.194254, 8.942482, 9.875097], [4.155404, 7.153985, 7.0], [3.10611, 8.942482, 8.437548], [2.067259, 7.153986, 9.875097], [1.028409, 5.365489, 7.0], [-0.020885, 7.153985, 8.437548], [5.204697, 5.365489, 9.875097], [4.165846, 3.576992, 7.0], [3.116553, 5.365489, 8.437548], [2.077702, 3.576993, 9.875097], [1.038851, 1.788496, 7.0], [-0.010442, 3.576993, 8.437548], [5.215139, 1.788497, 9.875097], [4.176288, -0.0, 7.0], [3.126995, 1.788496, 8.437548], [2.088144, 0.0, 9.875097], [0.997082, 16.096466, 7.0], [0.0, 0.0, 8.437548], [5.173369, 16.096467, 9.875097], [3.450988, 12.434096, 14.836152], [0.318964, 12.43396, 17.589351], [1.558841, 11.550838, 13.28592], [4.491181, 13.924175, 16.688469], [5.543205, 10.943881, 15.737033], [5.336153, 13.32233, 13.277097], [4.698233, 11.545726, 19.148405], [6.396103, 10.336391, 19.139583], [1.371546, 9.453269, 14.836152], [4.503955, 9.453133, 17.589351], [5.743831, 8.570011, 13.28592], [2.411739, 10.943348, 16.688469], [3.463763, 7.963054, 15.737033], [3.256711, 10.341503, 13.277097], [2.618791, 8.564899, 19.148405], [4.316661, 7.355563, 19.139583], [5.556536, 6.472442, 14.836152], [2.424513, 6.472306, 17.589351], [3.664389, 5.589184, 13.28592], [0.332296, 7.962521, 16.688469], [1.384321, 4.982227, 15.737033], [1.177268, 7.360676, 13.277097], [0.539349, 5.584072, 19.148405], [2.237219, 4.374736, 19.139583], [3.477094, 3.491615, 14.836152], [0.34507, 3.491479, 17.589351], [1.584947, 2.608357, 13.28592], [4.517287, 4.981693, 16.688469], [5.569311, 2.001399, 15.737033], [5.362259, 4.379848, 13.277097], [4.724339, 2.603244, 19.148405], [6.422209, 1.393909, 19.139583], [1.397652, 0.510788, 14.836152], [4.530061, 0.510651, 17.589351], [5.717725, 17.512492, 13.28592], [2.437844, 2.000866, 16.688469], [3.437657, 16.905535, 15.737033], [3.282817, 1.399021, 13.277097], [2.592685, 17.50738, 19.148405], [4.290555, 16.298045, 19.139583], [5.53043, 15.414924, 14.836152], [2.398407, 15.414787, 17.589351], [3.638283, 14.531665, 13.28592], [0.30619, 16.905002, 16.688469], [1.358215, 13.924708, 15.737033], [1.151163, 16.303157, 13.277097], [0.513243, 14.526553, 19.148405], [2.211113, 13.317218, 19.139583]]}, "relaxed": {"symbols": ["S", "Hf", "S", "S", "Hf", "S", "S", "Hf", "S", "S", "Hf", "S", "S", "Hf", "S", "S", "Hf", "S", "S", "Hf", "S", "S", "Hf", "S", "S", "Hf", "S", "S", "Hf", "S", "Hf", "Hf", "S", "S", "S", "S", "S", "S", "Hf", "Hf", "S", "S", "S", "S", "S", "S", "Hf", "Hf", "S", "S", "S", "S", "S", "S", "Hf", "Hf", "S", "S", "S", "S", "S", "S", "Hf", "Hf", "S", "S", "S", "S", "S", "S", "Hf", "Hf", "S", "S", "S", "S", "S", "S"], "cell": [[6.264432, 0.0, 0.0], [-0.052212, 17.884963, 0.0], [0.0, 0.0, 26.12878]], "positions": [[4.137215, 14.312059, 7.009973], [3.083117, 16.094426, 8.465988], [2.037754, 14.30398, 9.917664], [1.010883, 12.522963, 7.006986], [6.22201, 14.306937, 8.461056], [5.173989, 12.51553, 9.906801], [4.149022, 10.734726, 7.000882], [3.093628, 12.518049, 8.457244], [2.050431, 10.726192, 9.901567], [1.022791, 8.945332, 7.001795], [-0.033945, 10.730242, 8.453357], [5.18731, 8.943119, 9.900462], [4.162655, 7.154563, 7.0], [3.106466, 8.941607, 8.450794], [2.06564, 7.156404, 9.903236], [1.032601, 5.366102, 7.007603], [6.24395, 7.155598, 8.453094], [5.200957, 5.368832, 9.90691], [4.17171, 3.577866, 7.009383], [3.116743, 5.368413, 8.456434], [2.076018, 3.581289, 9.912678], [1.045267, 1.791296, 7.009528], [-0.009793, 3.576364, 8.461921], [5.212197, 1.788617, 9.919634], [4.180635, 0.001559, 7.012742], [3.12815, 1.790127, 8.46383], [2.081111, 0.000625, 9.920152], [1.002174, 16.098278, 7.008841], [0.000109, 0.000608, 8.463371], [5.168261, 16.094295, 9.918277], [3.452553, 12.437014, 14.836739], [0.318323, 12.433776, 17.582066], [1.563757, 11.54481, 13.297945], [4.490335, 13.923956, 16.679543], [5.543296, 10.942702, 15.741814], [5.345541, 13.333081, 13.306038], [4.696991, 11.538179, 19.128611], [0.12682, 10.344806, 19.122962], [1.37463, 9.45466, 14.839891], [4.5035, 9.452561, 17.58257], [5.748758, 8.562584, 13.310452], [2.412679, 10.942696, 16.679883], [3.463569, 7.961539, 15.741639], [3.258278, 10.351527, 13.284176], [2.617454, 8.557245, 19.12878], [4.311853, 7.363851, 19.123003], [5.555255, 6.470383, 14.840279], [2.423419, 6.471825, 17.582666], [3.6729, 5.579509, 13.284455], [0.332589, 7.961292, 16.680558], [1.384452, 4.980546, 15.741313], [1.175399, 7.364717, 13.298931], [0.537953, 5.576337, 19.12859], [2.232233, 4.382952, 19.123091], [3.475519, 3.491216, 14.835236], [0.344234, 3.490619, 17.581972], [1.583484, 2.59218, 13.2996], [4.515567, 4.979735, 16.679842], [5.568698, 1.999778, 15.741763], [5.364633, 4.382279, 13.295384], [4.72299, 2.595515, 19.128711], [0.152963, 1.402176, 19.122922], [1.400266, 0.508489, 14.835513], [4.529187, 0.510271, 17.581927], [5.725691, 17.508877, 13.292104], [2.438125, 1.999386, 16.678803], [3.437571, 16.904008, 15.740337], [3.284435, 1.409205, 13.283223], [2.591367, 17.499729, 19.12878], [4.285735, 16.306419, 19.123007], [5.530925, 15.419084, 14.836732], [2.397898, 15.414228, 17.582344], [3.649288, 14.523363, 13.285065], [0.306704, 16.903966, 16.67925], [1.358822, 13.924027, 15.74147], [1.150085, 16.308324, 13.280704], [0.511843, 14.518831, 19.128661], [2.206036, 13.325428, 19.123215]]}}, "notes_on_the_results": {"warnings": ["One barrier is too near zero for this method to settle the type of alignment."]}, "run_times": ["r²SCAN+rVV10 relaxation of a free sheet in VASP, on 9×9 k-points (3 atoms): 265 s on 16 vCPUs (Intel Xeon).", "r²SCAN and HSE06 bands of a free sheet in VASP, on 18×18 k-points (3 atoms): 206 s on 16 vCPUs (Intel Xeon).", "r²SCAN bands of a free sheet with spin–orbit coupling in VASP, on 36×36 k-points (3 atoms): 525 s on 16 vCPUs (AMD EPYC).", "r²SCAN+rVV10 relaxation of a free sheet in VASP, on 9×6 k-points (8 atoms): 1,474 s on 16 vCPUs (AMD EPYC).", "r²SCAN and HSE06 bands of a free sheet in VASP, on 14×10 k-points (8 atoms): 429 s on 60 vCPUs (Intel Xeon).", "r²SCAN bands of a free sheet with spin–orbit coupling in VASP, on 14×10 k-points (8 atoms): 334 s on 60 vCPUs (AMD EPYC).", "r²SCAN+rVV10 search for the stack's spacing in VASP, on 4×2 k-points (78 atoms): 689 s on 60 vCPUs (Intel Xeon).", "r²SCAN+rVV10 relaxation of the stack in VASP, on 4×2 k-points (78 atoms): 2,734 s on 60 vCPUs (Intel Xeon).", "r²SCAN+rVV10 energy and dipole of the stack in VASP, on 4×2 k-points (78 atoms): 1,022 s on 60 vCPUs (Intel Xeon).", "r²SCAN+rVV10 energy and dipole of the stack's lower sheet in VASP, on 4×2 k-points (30 atoms): 567 s on 60 vCPUs (Intel Xeon).", "r²SCAN+rVV10 energy and dipole of the stack's upper sheet in VASP, on 4×2 k-points (48 atoms): 751 s on 60 vCPUs (AMD EPYC)."]}